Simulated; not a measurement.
{"formula": "Bi2O2(TeO3)", "space_group": "Aem2", "property": "point defect", "of": {"defect": "interstitial Te"}, "method": {"name": "HSE06 supercell at one k-point, with the atoms held where r²SCAN+rVV10 left them after a search in PBEsol, and corrected for its size", "program": "VASP 6.6.1, with our DFT code for the band gap and the permittivities, and pydefect 0.10.1 for the correction", "known_error": "This sort of defect wasn't checked systematically, but donors' levels deeper than 0.1 eV were 0.3 eV from measured ones on average, and anion vacancies' 0.5 eV."}, "notes": ["Charges from +4 to 0 were calculated, in a supercell of 96 atoms whose images lie 11.5 Å apart. There, at one mean-value k-point, away from Γ, VASP relaxed 19 defect structures with PBEsol, and then, with r²SCAN+rVV10, the best at each charge that the defect held. A relaxation stops, often at its first step in the second functional, once it is predicted to gain under 4 meV more in the first or 8 meV in the second, and that gain is counted. One that runs out of steps may have up to 50 meV left. The size correction (after Kumagai and Oba) uses a static permittivity of 17 to 51 by axis.", "Only its likeliest places were calculated, so a lower one may have been missed. Only the nearest neighbours are listed, so longer bonds may be left out.", "In such a compound of Bi, HSE06's gap may be too wide as well as too narrow, and the levels' depths err with it.", "The remaining notes are on the crystal's structure and ground state.", "Without spin–orbit coupling, a wide gap in r²SCAN+rVV10 of an oxide of Bi is typically within about 10% of the measured edge of absorption."], "caution": "Some of these results are doubtful; see the notes after them.", "structure": {"cell": {"a": 11.542, "b": 16.442, "c": 5.497}, "sites": [["Bi", "4c", 0.1208, 0.25, 0], ["Bi", "4c", 0.3763, 0.25, 0.4822], ["Bi", "8d", 0.1088, 0.085, 0.4682], ["Te", "8d", 0.3685, 0.0797, 0.9602], ["O", "4a", 0, 0, 0.2671], ["O", "4c", 0.2095, 0.25, 0.3492], ["O", "8d", 0.0186, 0.1606, 0.1884], ["O", "8d", 0.2349, 0.0454, 0.1216], ["O", "8d", 0.2965, 0.1593, 0.7682], ["O", "8d", 0.4336, 0.1449, 0.2061]], "relaxed_in": "r²SCAN+rVV10", "starting_structure": "a measured one from the Crystallography Open Database"}, "values": {"host_band_gap_eV": 3.14, "stable_charges": null, "transition_levels": [{"charges": "+4/0", "above_valence_band_eV": null, "below_conduction_band_eV": null}]}, "ground_state": {"method": "r²SCAN+rVV10", "program": "our DFT code", "energy_above_hull_meV_per_atom": 0, "magnetic_order": "none"}, "notes_on_the_results": {"notes": ["VASP then ran HSE06 on four of the defect's structures and on the perfect cell, with the atoms held. Those are the states that were stable in r²SCAN or might become so, and the hybrid hasn't tested any other charge. The valence-band top is the perfect cell's highest level, moved by r²SCAN's step from its k-point to the true top, and the gap of 3.1 eV is HSE06's by our DFT code. These values leave out spin–orbit coupling, which narrows the ground state's gap by 0.07 eV.", "The study in r²SCAN has these doubts. A separate search, for the crystal's doping limits, found this defect lower, with a formation energy at the valence-band top of −5.82 eV at a charge of +6 and −4.38 eV at +5. So which charges are stable isn't settled, nor is any level or energy that this undercuts. The hybrid ran only on its structures, so a level beside a charge of +6 and +5 isn't settled here either.", "As the Fermi level rises through the gap, the defect's charge seems to go from +4 to 0. (+4/0) isn't settled: at a charge of +3, the search for a trapped electron found only one that has at most a quarter of its orbital on any one atom, and whose depth this method can't give. Such a carrier can still be a small polaron that one atom shares with its neighbours. By r²SCAN or r²SCAN+rVV10, with the self-interaction taken out, most that we examined had over two thirds of their orbital on seven atoms. Whatever that state's energy, the charges +4 and +2 cross 2.07 eV above the valence-band top and 1.07 eV below the conduction-band bottom. The charge of 0 may not be stable at all, since the state at a charge of +3 may lie lower. No negative state was found to be stable in the gap.", "Counting from the valence-band top, the study from r²SCAN+rVV10's energies, in the same gap, has (+4/0) unsettled at 1.91 eV.", "At a charge of +4, it has 4 O at 1.92 to 2.26 Å, and 2 Bi atoms have moved 0.7 to 0.9 Å away from it. At a charge of 0, it has 1 O at 1.97 Å, and 2 O atoms have moved 1.3 to 1.7 Å away from it.", "At a charge of +2, HSE06 leaves a force of 0.7 eV/Å, net of any in the perfect cell, on an atom of a localised state that misses being stable by 0.16 eV, so that state might gain up to some tenths of an eV by relaxing.", "At a charge of +4 at least one starting structure didn't settle, or rearranged the whole cell, and is left out. No run was made at a negative charge, since the search stops where PBEsol shows no level of the defect's own for more electrons, so such a state isn't ruled out. The search stops at a charge of +4, though the defect has more electrons to lose. So a level may be missing where the Fermi level is low.", "These further numbers aren't settled. By HSE06's own states, at +4, +2, +1 and 0, (+4/0) lies 1.15 eV below the conduction-band bottom."]}, "run_times": {"this_property": ["Our DFT code, r²SCAN single point (32 atoms, 24 k-points): 40 s on 4 vCPUs (Intel Xeon 6975P-C).", "Our DFT code, r²SCAN single point (32 atoms, 96 k-points): 19 s on 16 vCPUs (AMD EPYC).", "Our DFT code, r²SCAN single point with band energies, 3 runs (32 atoms): from 35 s (48 k-points, bands at 4 k-points) to 1.9 min (24 k-points, bands at 28 k-points) on 4 vCPUs, summing to 3.4 min.", "Our DFT code, HSE06 single point with band energies (32 atoms, 24 k-points, bands at 1 k-point): 2.4 min on 32 vCPUs (AMD EPYC).", "Our DFT code, r²SCAN DFPT Γ-point phonons, permittivity and Born charges with their ground state (32 atoms, 45 k-points, further k-points of its own for the field's response): 11 s on one H100 GPU.", "Our DFT code, r²SCAN DFPT Γ-point phonons with their ground state (32 atoms, 120 k-points): 6.2 min on 16 vCPUs (AMD EPYC).", "pydefect, finite-size charge corrections, 26 runs: 2 to 6 s each on 4 vCPUs, summing to 74 s.", "Its runs, timed or not, include those on the perfect crystal, and the semilocal search for the defect's structures."]}}